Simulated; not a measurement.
{"property": "core-level binding energies and their shifts (XPS)", "molecule": "H2O", "molecule_name": "water", "structure_from": "One conformer of a single free molecule, which r²SCAN+rVV10 in our DFT code relaxed from the learned potential OrbMol's. Some such vapours are largely dimers, and some of these compounds may never have been made.", "series": ["Core levels of the hydrides of C, N, O and F, as free molecules, changing the element", "Core levels of the hydrides of group 16, as free molecules, changing the element", "Core levels of water and the alcohols, ROH, as free molecules, changing the group R", "Core levels of OHx, as free molecules, changing the number of H", "Core levels of oxidants, as free molecules, changing the oxidant"], "definition": "A binding energy is the energy that takes one electron out of that atom's core shell, with the other electrons relaxed and the nuclei held, as in the main line of an X-ray photoelectron spectrum (XPS). It counts from the vacuum level. A shift is this line less the other, so that a positive one is a higher binding energy. Its initial-state part is the change in the depth of the shell's Kohn–Sham level without a hole, and its final-state part is the rest, which is negative where the hole is better screened. Satellites, multiplets and vibrations are left out.", "method": "Plane-wave PAW DFT in VASP 6.6.1, in r²SCAN, HSE06, RPBE and PBEsol, all on that one structure, with a cutoff of 450 eV, real-space projectors, Gaussian smearing of 0.05 eV and a cube 12 Å wide, with the Coulomb kernel cut off. The PAW files are O and H. Each energy is the difference of two self-consistent total energies, with and without the hole (ΔSCF). The hole is spherical and has no spin, and the rest of the core is frozen. The runs have no spin. The electron leaves the molecule. With a hole the bands' fillings are held, with few or no empty bands, so VASP's warnings of too few bands and of their order are expected. The energy is minimised until a step gains under 3 meV, or for at most 40 steps (twice, if those still gain over 30), in PBEsol from the ground state's orbitals, and then in each other functional from the last one's. That aims at the state which grows out of the ground state, though where the hole pulls an empty level down, electrons can drift into it. Charges are Bader's, from critic2, and count the hole's own. They're only a rough guide to a shift, since a hole makes its atom's basin swell, and the border between two atoms of one element moves easily.", "scale": "The calculation gives only differences, so each functional is made to match one measured line of each element, which no shift depends on: O 1s at 539.9 eV in H2O gas (as given by Ozaki et al., 2016).", "known_errors": "Our lab check was on free molecules. r²SCAN missed 90 measured shifts between two gases or two atoms of one by 0.14 eV on average, or 7% of their mean size (HSE06 by 0.16 eV, RPBE by 0.21 eV and PBEsol by 0.17 eV), and by 0.8 at most, and had the right sign in 86 of the 86 of 0.2 eV or more. That met our own marks. On the molecules by which we chose the PAW files, r²SCAN's shifts differed on average from those of all-electron PySCF, whose whole core relaxes, by 0.03 eV for O (2%; 8 molecules; 0.05 eV in the final-state part alone). A line also depends on its structure: bonds 0.02 Å shorter moved one molecule's Hf 4f by 0.22 eV.", "second_code": "PySCF's runs here only serve as the reference for other gases' shifts.", "lines": [{"line": "O 1s", "atom": "O1", "which_is": "O bonded to 2 H", "atoms_like_it_with_itself": 1, "bond_lengths_ang": {"H": [0.96, 0.96]}, "binding_energy_eV": {"r²SCAN": 539.9, "HSE06": 539.9, "RPBE": 539.9, "PBEsol": 539.9}, "in_r²SCAN": {"bader_charge_without_and_with_the_hole_e": [-1.23, null]}}], "structure": {"about": "In Å. The atoms with lines are numbered.", "atoms": ["O1 0.00 0.00 0.00", "H -0.79 -0.53 -0.10", "H 0.72 -0.64 -0.03"]}, "run_times": ["a molecule's ground state and core hole in PySCF, in r²SCAN (3 atoms): 4 s on 16 vCPUs (AMD EPYC).", "a molecule's ground state and core hole in PySCF, in CCSD(T) (3 atoms): 3 s on 16 vCPUs (AMD EPYC)."]}